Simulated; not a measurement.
{"material": "amorphous Si₅₀Sr₂₇Al₂₃ oxide", "nominal_atomic_percent": {"Al": 8.8, "O": 61.76, "Si": 19.12, "Sr": 10.33}, "how_its_cells_were_made": "The learned potential PET-MAD-S 1.6 cooled 6 melts of about 99 atoms (starting temperature 3800 to 4300 K) at 83 to 95 K/ps, with its pressure corrected to DFT's, to 45% of their starting temperature, and then to 300 K in a few ps. VASP, in r²SCAN+rVV10 without spin, then relaxed each glass's atoms and volume at 0 K. Springs kept the hot anions from pairing. So fast a quench leaves more disorder than a real glass has, and the composition may really crystallise or unmix.", "cell": "Number 6 of 6. One cell's values scatter about the glass's.", "atoms_in_the_cell": {"Al": 8, "O": 61, "Si": 19, "Sr": 11}, "structure": {"method": "A learned potential's quench, last relaxed in r²SCAN+rVV10 by our DFT code.", "cubic_cell_side_angstrom": 11.222, "positions_angstrom": {"Al": [[0.05, 10.46, 10.81], [8.7, 4.86, 8.26], [8.2, 2.85, 6.1], [4.54, 0.4, 4.9], [6.93, 9.08, 7.38], [11.06, 6.96, 3.17], [2.64, 1.75, 3.01], [7.25, 6.25, 2.42]], "O": [[7.52, 10.37, 10.18], [7.5, 1.99, 7.5], [6.46, 3.35, 2.17], [8.33, 10.08, 7.72], [1.87, 4.68, 0.25], [3.5, 4.53, 6.22], [3.75, 0.51, 3.37], [10.04, 9.69, 9.86], [4.01, 0.7, 10.33], [10.33, 5.47, 2.49], [5.21, 6.59, 9.78], [3.67, 8.69, 1.73], [5.94, 9.32, 0.71], [10.5, 8.73, 3.11], [7.06, 2.17, 10.06], [2.4, 2.87, 4.37], [2.87, 9.77, 8.03], [1.25, 7.21, 2.14], [8.19, 4.53, 6.62], [1.06, 4.98, 8.98], [7.46, 5.34, 9.4], [4.39, 1.89, 5.85], [8.25, 10.06, 3.67], [10.51, 5.06, 10.99], [9.75, 2.09, 5.91], [9.83, 1.63, 2.94], [7.05, 8.83, 5.64], [6.26, 0.04, 4.67], [10.54, 8.52, 6.1], [1.8, 8.06, 4.87], [8.25, 7.52, 3.12], [7.11, 7.47, 7.97], [11.05, 6.38, 4.81], [2.6, 1.28, 8.25], [4.13, 7.71, 6.79], [7.24, 2.78, 4.6], [0.67, 0.0, 7.09], [1.17, 6.75, 7.07], [0.36, 2.87, 1.46], [10.69, 0.46, 0.67], [1.32, 10.82, 9.7], [9.27, 0.85, 9.11], [3.88, 10.18, 5.64], [1.13, 0.81, 2.77], [0.33, 4.22, 6.64], [10.01, 5.99, 7.99], [5.74, 9.02, 3.36], [10.25, 7.37, 0.8], [5.7, 6.89, 1.9], [8.14, 5.58, 1.07], [4.04, 3.21, 9.42], [8.5, 9.42, 1.23], [1.2, 7.0, 10.64], [4.8, 3.92, 4.15], [2.99, 2.69, 1.57], [1.72, 2.29, 10.48], [7.53, 7.75, 10.55], [0.96, 9.33, 0.61], [6.97, 5.35, 3.88], [5.41, 9.86, 7.76], [9.29, 3.35, 8.93]], "Si": [[1.81, 11.02, 8.17], [0.55, 7.58, 5.76], [0.63, 7.77, 0.75], [11.04, 1.37, 1.94], [0.8, 5.42, 10.52], [4.05, 9.29, 6.98], [5.22, 8.43, 1.91], [9.73, 5.79, 1.01], [6.75, 6.8, 9.42], [6.37, 3.83, 3.7], [8.96, 8.9, 2.7], [8.84, 10.5, 9.2], [6.76, 9.76, 4.37], [3.13, 1.9, 9.73], [1.76, 3.12, 0.67], [8.22, 2.13, 8.98], [3.73, 3.28, 5.25], [0.26, 5.48, 7.58], [7.42, 9.17, 0.04]], "Sr": [[8.6, 6.76, 5.72], [9.94, 10.83, 5.79], [3.55, 5.63, 8.31], [3.78, 6.55, 4.75], [0.08, 2.27, 7.95], [7.57, 1.23, 2.56], [11.01, 3.58, 4.37], [5.93, 4.04, 11.06], [2.03, 9.71, 3.16], [5.39, 1.19, 8.21], [3.48, 9.63, 10.64]]}}, "density": {"method": "The volume that VASP's r²SCAN+rVV10 gave after the learned potential's quench.", "known_error": "It was 4% from the measured density (root mean square) in 45 oxide glasses and dense films.", "g_per_cm3": 3.16}, "thermal_conductivity": {"method": "Calculated by the harmonic theory of Allen and Feldman, in r²SCAN+rVV10 without spin, by our plane-wave PAW DFT code. That relaxed the cell's atoms again at its volume, to 0.003 eV/Å, and found its force constants by perturbation theory, at 500 eV and Γ. They were interpolated to 4×4×4 wavevectors, with the long-ranged forces of the Born charges. A mode's diffusivity sums its couplings to the others by the heat flux, and we gave that sum's delta function a Gaussian's standard deviation of 1.3 meV, which is four spacings of the lower half of the modes. The modes have Bose–Einstein statistics, and the structure is frozen at every temperature. Anharmonicity, the long free paths of sound waves, any electrons' heat and a film's interfaces are left out.", "known_error": "It usually reads low, and it failed its check on films. For about 55 bulk oxide glasses at room temperature, it gave a median 0.8 of the measured value, and 0.65 to 1.1 for eight in ten. About a quarter of those were measured as diffusivities, which we multiplied by our own heat capacities. For 19 oxide and nitride films the median was 0.8 too, but that range was 0.5 to 1.6, and it predicted the changes between one laboratory's films no better than assuming none. In–Zn and In–Ga–Zn oxides read 0.45 to 0.75, and no oxide of Hf or Zr could be checked. Other temperatures are nearly unchecked, and the cold values can be much lower still, as Si₃N₄'s was at 100 K.", "at_300_k_w_per_m_k": 0.658, "along_x_y_and_z_at_300_k_w_per_m_k": [0.555, 0.68, 0.738], "by_temperature_w_per_m_k": {"100 K": 0.356, "150 K": 0.472, "200 K": 0.553, "250 K": 0.613, "300 K": 0.658, "400 K": 0.721, "500 K": 0.76, "600 K": 0.786}}, "dielectric_response": {"method": "Perturbation theory in r²SCAN+rVV10 by our DFT code, on a shifted 2×2×2 mesh, with the ions' part from the harmonic modes at Γ. One soft mode can dominate that part in a cell.", "known_error": "These weren't themselves checked against measurements. In 356 oxide cells both constants were a median 2% above those of a method in VASP, whose static constant erred by about 25% against measured oxides. That one was 1.6 to 1.8 times too high for five of nine films with much La or Zr, and only 0.4 to 0.6 of the four highest measured constants, those of Nb₂O₅, SrTa₂O₆, LaLuO₃ and a bismuth borate.", "electronic_dielectric_constant": 2.53, "static_dielectric_constant": 7.59, "mean_born_charges_e": {"Al": 2.57, "O": -1.72, "Si": 3.02, "Sr": 2.43}}, "run_times": ["r²SCAN+rVV10 relaxation, perturbation theory with a field and Allen–Feldman sums in our DFT code (99 atoms): 442 s on 16 vCPUs (AMD EPYC)."]}